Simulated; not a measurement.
{"formula": "Ca2Pd2Au5In", "space_group": "P4/mbm", "property": "relaxed structure and formation energy", "method": {"name": "r²SCAN", "program": "dft", "known_error": "On alloys and other crystals with few anions or none in our tests, it missed measured formation enthalpies by 0.05 eV per atom and volumes by 1.5% on average. Its competing phases and elements may have used any of our builds. Put on one zero, their energies agreed within 0.13 meV per atom in nine of ten, but about one magnetic run in fifty ended in another state."}, "notes": ["A learned potential took the relaxation's first steps, and DFT finished it. No distortion of lower symmetry was looked for, except any that an order of spins or orbitals brings, so the crystal may be unstable against one.", "The values with spin–orbit coupling rest on a further run, with no atom moved. All the others leave it out.", "The hull is built from a list of measured and predicted phases of these elements, in the same method. Most of those were relaxed by a learned potential and then loosely by DFT, which in a few left the potential's cell as it was.", "In our tests the cohesive energies of 22 transition metals missed by 0.4 eV per atom on average, and a compound carries its elements' errors in proportion.", "The states at the Fermi level are averaged over about 0.1 eV.", "A label such as Au1 counts that element's sites, in the structure's order.", "Our list of phases has no other structure of this formula, so none was compared."], "values": {"formation_energy_eV_per_atom": -0.584, "energy_above_hull_meV_per_atom": 65, "cohesive_energy_eV_per_atom": 3.77, "band_gap_eV": 0.0, "states_at_fermi_level_per_eV_per_atom": 0.29, "unenhanced_sommerfeld_coefficient_mJ_per_K2_per_mol_of_atoms": 0.68, "density_g_per_cm3": 11.68, "volume_Å3_per_atom": 19.8, "magnetic_order": "none", "formation_energy_with_spin_orbit_eV_per_atom": -0.587, "band_gap_with_spin_orbit_eV": 0.0, "states_at_fermi_level_with_spin_orbit_per_eV_per_atom": 0.3, "dimensions_of_bonding": 3, "is_polar": false, "nearest_neighbours_Å": {"Pd–Au": 2.72, "Ca–Pd": 2.78, "Au–In": 2.93}, "neighbours": {"Ca": "3 Pd (1 at 2.78 and 2 at 2.94 Å), 10 Au (2 at 3.15, 4 at 3.32 and 4 at 3.35 Å) and 2 In at 3.62 Å", "Pd": "6 Au (2 at 2.72 and 4 at 2.74 Å) and 3 Ca (1 at 2.78 and 2 at 2.94 Å)", "Au1": "4 Pd at 2.72 Å, 4 Au at 2.96 Å and 4 Ca at 3.15 Å", "Au2": "2 Pd at 2.74 Å, 4 Au (2 at 2.93, 1 at 2.96 and 1 at 3.25 Å), 2 In at 2.93 Å and 4 Ca (2 at 3.32 and 2 at 3.35 Å)", "In": "8 Au at 2.93 Å and 4 Ca at 3.62 Å"}, "shortest_distances_of_other_pairs_Å": {"Pd–Pd": 3.5, "Pd–In": 3.85}, "lowest_mixture_of_other_formulas": [{"formula": "CaAu2", "space_group": "Imma", "share_of_atoms": 0.6, "formation_energy_eV_per_atom": -0.763, "structure_is_from": "the Materials Project"}, {"formula": "Pd2AuIn", "space_group": "P4/mmm", "share_of_atoms": 0.4, "formation_energy_eV_per_atom": -0.478, "structure_is_from": "OQMD"}], "energy_above_that_mixture_meV_per_atom": 65}, "structure": {"cell": {"a": 9.76, "c": 4.159}, "sites": [["Ca", "4g", 0.1716, 0.6716, 0], ["Pd", "4g", 0.3731, 0.8731, 0], ["Au", "2c", 0, 0.5, 0.5], ["Au", "8j", 0.0616, 0.2029, 0.5], ["In", "2a", 0, 0, 0]], "relaxed_in": "r²SCAN", "before_relaxation": {"source": "a calculated one from the Alexandria database", "space_group": "P4/mbm", "cell": {"a": 9.9, "c": 4.175}, "sites": [["Ca", "4g", 0.171, 0.671, 0], ["Pd", "4g", 0.3726, 0.8726, 0], ["Au", "2c", 0, 0.5, 0.5], ["Au", "8j", 0.061, 0.2027, 0.5], ["In", "2a", 0, 0, 0]]}}, "notes_on_the_results": {"notes": ["The formation energy is relative to fcc Ca, fcc Pd (ferromagnetic in r²SCAN, unlike the real metal; the moments lower that metal by about 10 meV per Pd atom), fcc Au and tetragonal In.", "No lower state came from starting with parallel or opposed spins.", "Its electrons could fill whole bands, but these overlap the next by at least 1.27 eV."]}, "run_times": {"relaxation_and_ground_state": ["The learned potential PET-MAD, first guess at the structure, which DFT may not use (20 atoms): 12 s on 4 vCPUs (AMD EPYC).", "r²SCAN single point, 6 runs (20 atoms): from 26 s (80 k-points, light settings) to 55 s (80 k-points, spin-polarised, light settings) on 4 vCPUs (Intel Xeon), summing to 4.0 min.", "r²SCAN single point, 6 runs: from 18 s (20 atoms, 216 k-points) to 63 s (40 atoms, 54 k-points, spin-polarised, light settings) on 16 vCPUs (Intel Xeon), summing to 3.1 min.", "r²SCAN relaxation (20 atoms, 90 k-points, 5 steps): 29 s on 16 vCPUs (Intel Xeon).", "r²SCAN single point with band energies (20 atoms, 108 k-points, bands at 84 k-points): 57 s on 16 vCPUs (Intel Xeon).", "r²SCAN single point with density of states (20 atoms, 63 k-points, 504-point k-mesh for the density of states): 12 s on 16 vCPUs (AMD EPYC).", "r²SCAN+SOC single point with density of states (20 atoms, 63 k-points, 504-point k-mesh for the density of states): 47 s on 16 vCPUs (AMD EPYC).", "Together these used 1.8 vCPU-hours."]}}